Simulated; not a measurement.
{"formula": "PtSiSb", "space_group": "Pbca", "property": "point defect", "of": {"defect": "interstitial H"}, "method": {"name": "DD-RSH-CAM supercell at one k-point, with the atoms held where r²SCAN left them after a search in PBEsol, and corrected for its size", "program": "VASP 6.6.1, with our DFT code for the band gap and the permittivities, and pydefect 0.10.1 for the correction", "known_error": "Hydrogen's levels were 0.13 eV from measured ones on average in eight semiconductors."}, "notes": ["Charges from +1 to −1 were calculated, in a supercell of 96 atoms whose images lie 12.8 Å apart. There, at one mean-value k-point, away from Γ, VASP relaxed 14 defect structures with PBEsol, and then, with r²SCAN, the best at each charge that the defect held. A relaxation stops, often at its first step in the second functional, once it is predicted to gain under 4 meV more in the first or 8 meV in the second, and that gain is counted. One that runs out of steps may have up to 50 meV left. The size correction (after Kumagai and Oba) uses a static permittivity of 27 to 30 by axis, from our DFT code's perturbation theory with r²SCAN. That functional gives this crystal a direct gap of only 0.39 eV, so the permittivity is a rough one, from a coarse k-mesh that avoids the points of high symmetry.", "This method can miss carriers that trap themselves on low-spin Co in its oxides, so it may miss one on Pt here, and a shallow level may in truth be deep.", "Only its likeliest places were calculated, so a lower one may have been missed. Only the nearest neighbours are listed, so longer bonds may be left out.", "A shallow level's depth isn't the hybrid's own, since the model takes its mass and permittivity from the study in r²SCAN."], "caution": "Some of these results are doubtful; see the notes after them.", "structure": {"cell": {"a": 6.358, "b": 6.375, "c": 11.552}, "sites": [["Pt", "8c", 0.0114, 0.1188, 0.1064], ["Si", "8c", 0.1449, 0.7344, 0.5739], ["Sb", "8c", 0.1161, 0.0066, 0.3271]], "relaxed_in": "r²SCAN", "starting_structure": "a measured one from the Crystallography Open Database"}, "values": {"host_band_gap_eV": 0.16, "stable_charges": [1, 0], "transition_levels": [{"charges": "+1/0", "above_valence_band_eV": 0.16, "below_conduction_band_eV": 0.0, "kind": "shallow donor"}]}, "ground_state": {"method": "r²SCAN", "program": "our DFT code", "energy_above_hull_meV_per_atom": 0, "magnetic_order": "none"}, "notes_on_the_results": {"notes": ["Those differ slightly, which adds to the error of any difference between the runs, and can by itself fail a check.", "VASP then ran DD-RSH-CAM on three of the defect's structures and on the perfect cell, with the atoms held. Those are the states that were stable in r²SCAN or might become so, and the hybrid hasn't tested any other charge. The valence-band top is the perfect cell's highest level, moved by r²SCAN's step from its k-point to the true top, and the gap of 0.2 eV is DD-RSH-CAM's by our DFT code. These values leave out spin–orbit coupling, which widens the ground state's gap by 0.02 eV. DD-RSH-CAM's share of exact exchange falls from 100% at short range to 4% at long range, which is the inverse of the crystal's electronic permittivity, and is half way between at 0.4 Å. Where a band edge is made of d levels whose shell isn't full, DD-RSH-CAM's gap can be far too wide: by 1 to 3 eV in the monoxides from MnO to NiO (Liu et al., 2020, J. Phys.: Condens. Matter 32, 015502). In our tests it is 0.7 eV too wide in TiO₂, whose shell is empty, and in LiCoO₂, whose cobalt has no moment, it is 6.5 eV where HSE06 gives 4.2.", "As the Fermi level rises through the gap, the defect's charge goes from +1 to 0. (+1/0) is shallow: no deeper state of its electron was found, and a hydrogen-like model with a calculated band mass of 0.51 free-electron masses binds it by under 0.01 eV. No negative state was found to be stable in the gap (though the crossing (+1/−1) lies only 0.24 eV inside the conduction band).", "Counting from the valence-band top, the study from r²SCAN's energies, in HSE06's gap of 0.4 eV, has (+1/0) shallow, under 0.01 eV from the conduction-band bottom by a hydrogen-like model.", "At a charge of +1, it has 1 Pt at 1.63 Å and 1 Si at 1.78 Å.", "In DD-RSH-CAM some of the charge is in a band at a charge of 0, so that state is left out.", "These further numbers aren't settled. A state at a charge of 0 isn't counted, since some of the charge is in a band. If it is counted, then by DD-RSH-CAM's own states, at +1, 0 and −1, (+1/0) lies 0.11 eV inside the conduction band. The energy of so spread an electron depends on the cell. At its one k-point, the perfect crystal's lowest empty level lies 0.27 eV above the conduction-band bottom, and the electron gains up to 0.06 eV by exchange with itself.", "The remaining notes are on the crystal's structure and ground state.", "The ground state's band edges weren't searched for again with spin–orbit coupling, so its gap with that may be too wide.", "Without spin–orbit coupling, a narrow gap in r²SCAN of a compound of Sb, Te, Hg or Tl can be too wide as well as too narrow."]}, "run_times": {"this_property": ["Our DFT code, r²SCAN DFPT permittivity and Born charges with their ground state (24 atoms, 90 k-points, further k-points of its own for the field's response): 2.4 min on 16 vCPUs (AMD EPYC).", "Our DFT code, RPA@r²SCAN dielectric matrix at one q-point with its ground state (24 atoms, 2 k-points, 1,953 empty bands, 150 eV screening cutoff): 99 s on 16 vCPUs (AMD EPYC).", "Our DFT code, DD-RSH-CAM single point (24 atoms, 54 k-points): 4.2 min on 32 vCPUs (AMD EPYC).", "Our DFT code, DD-RSH-CAM's screened stand-in single point with band energies, 3 runs (24 atoms, 54 k-points): from 7.7 min (bands at 8 k-points) to 15 min (bands at 14 k-points) on 32 vCPUs, summing to 34 min.", "Our DFT code, r²SCAN single point (24 atoms, 18 k-points): 10 s on 4 vCPUs (AMD EPYC).", "Our DFT code, HSE06 single point with band energies, 3 runs (24 atoms, 54 k-points): from 5.7 min (bands at 14 k-points) to 9.5 min (bands at 15 k-points) on 32 vCPUs (AMD EPYC), summing to 22 min.", "Our DFT code, r²SCAN single point with band energies (24 atoms, 75 k-points, bands at 4 k-points): 38 s on 4 vCPUs (AMD EPYC).", "Our DFT code, r²SCAN DFPT permittivity and Born charges with their ground state (24 atoms, 18 k-points): 25 min on 4 vCPUs (AMD EPYC).", "Our DFT code, r²SCAN DFPT Γ-point phonons with their ground state (24 atoms, 18 k-points): 31 min on 16 vCPUs (AMD EPYC).", "pydefect, finite-size charge corrections, 16 runs: 2 to 3 s each on 4 vCPUs, summing to 35 s.", "Its runs, timed or not, include those on the perfect crystal, and the semilocal search for the defect's structures."]}}